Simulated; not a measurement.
{"formula": "CrTeS", "space_group": "P3m1", "property": "magnetocrystalline anisotropy and orbital moments", "method": {"name": "r²SCAN with spin–orbit coupling, in the projected form, by second variation, summed by tetrahedra", "program": "dft", "known_error": "On 20 ferromagnetic metals in our tests, given their measured structures and orders, it had the measured easy direction for 16 and the anisotropy constant within a factor of two for 10, but another order can reverse its sign. r²SCAN has no unique form for spins that can tilt. On 60 random magnets with small cells, in the DFT code but with smearing, older PAW data and coarser k-meshes, the spin–orbit part in its multicollinear form, which we trust less, differed from the projected form's by a median of 21%, and had the other sign for 6. In the projected form, second variation came within 10% of self-consistent runs for 56 of the 58 of those that had both."}, "notes": ["The anisotropy field is 2K/M, the magnetic hardness is √(K/μ₀M²), and the bound on the energy product is for a coercivity as large as that field.", "The anisotropy is for 0 K, and includes the dipolar energy. We haven't tested the orbital moments against measurements.", "The remaining notes are on the crystal's structure and ground state.", "Without a U, r²SCAN+rVV10 can turn an insulating sulfide or selenide with moments into a metal, as r²SCAN did GaV₄S₈ in our tests, though most such metals had no gap in HSE06 either.", "r²SCAN+rVV10 can give a metal moments that are too large, or that the real one lacks, and can choose the wrong order.", "r²SCAN's large moments on Cr made several metals' volumes over 5% too large in our tests."], "structure": {"cell": {"a": 3.476, "c": 6.317}, "sites": [["Cr", "1a", 0, 0, 0], ["Te", "1b", "1/3", "2/3", 0.304], ["S", "1c", "2/3", "1/3", 0.8152]], "relaxed_in": "r²SCAN+rVV10", "starting_structure": "a calculated one from the Alexandria database"}, "values": {"anisotropy_constant_MJ_per_m3": 0.94, "anisotropy_energy_meV_per_magnetic_atom": 0.39, "easy_axis": "c", "direction_is_clear_of_the_k_point_error": true, "anisotropy_field_T": 5.3, "magnetic_hardness_parameter": 2.43, "bound_on_the_energy_product_kJ_per_m3": 40, "spin_magnetisation_T": 0.45, "orbital_moments_μB": {"spins along c": {"Cr": -0.011, "Te": 0.011}, "spins along a": {"Cr": 0.011, "Te": 0.019}}}, "ground_state": {"method": "r²SCAN+rVV10", "program": "dft", "energy_above_hull_meV_per_atom": 114, "magnetic_order": "ferromagnetic"}, "notes_on_the_results": {"notes": ["Spin–orbit coupling is added to the collinear state by second variation. In r²SCAN the spin moments within atomic spheres are Cr 2.61, Te −0.17, S −0.13 μB.", "The easy axis is c. Spins at right angles to it, along a, cost 0.390 meV per magnetic atom more, so K = 0.94 MJ/m³, to within about 0.35 from the k-points and how they are summed.", "In meV per magnetic atom, the energy along a less that along c is made of +0.399 from spin–orbit coupling in second variation with smearing, +0.038 from removing the smearing and −0.047 from the dipolar fields between the atoms (without a sample's shape). Half the change in each element's spin–orbit energy is Cr +0.045, Te +0.415, S −0.008. That splits what two elements cause together equally between them, and would add up to the first part if second order were exact.", "Orbital moments are means over a site's atoms, projected on orthogonalised (Löwdin) atomic orbitals, in second variation, and positive where parallel to the atom's spin.", "The dipolar part is summed over the spin density of the run without spin–orbit coupling. It leaves out each atom's field on itself, taking an atom to be all the points that lie nearest to it.", "In its projected form, r²SCAN sees the spin density only along the direction that is being tested, so a tilt of the spins away from that direction has no exchange field.", "The finest k-mesh has 17,496 points. The directions' energies are summed on it by tetrahedra, which have no smearing but converge more slowly with the k-mesh. The density, the spin and orbital moments and the elements' shares have a Gaussian smearing of 0.1 eV. The PAW data and the cutoff, of 528 eV, are the defaults of the DFT code."]}, "run_times": {"this_property": ["r²SCAN single point (3 atoms, 648 k-points, spin-polarised): 9 s on 4 vCPUs (Intel Xeon).", "NumPy and SciPy, dipolar sum over the spin density: 1 s on 4 vCPUs (Intel Xeon).", "r²SCAN single point with force-theorem magnetic anisotropy, continued from the converged state, 2 runs (3 atoms, 648 k-points, spin-polarised): 59 s (5,184-point k-mesh for the non-self-consistent bands) and 2.0 min (17,496-point k-mesh for the non-self-consistent bands) on 4 vCPUs (Intel Xeon).", "Together these used 13 vCPU-minutes."]}}